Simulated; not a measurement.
{"formula": "Ra2La2NiW2O12", "space_group": "R-3m", "property": "effective masses", "method": {"name": "r²SCAN+U without spin–orbit coupling or phonons, as the bare bands' conductivity masses, averaged over each edge's carriers at 300 K", "program": "The DFT code and BoltzTraP2 26.3.1", "known_error": "We have no test on magnets, whose masses depend strongly on the functional and the U."}, "notes": ["A carrier's mass is the harmonic mean over directions.", "The distance to the next band is the least at one k-point, among the states within 0.1 eV of the edge.", "A density-of-states mass is that of one band with both spins which would hold as many carriers.", "Spin–orbit coupling on its heavy atoms can change the masses markedly.", "The moments are held in their order, which a real crystal may have lost at 300 K. Another order, even of nearly the same energy, can halve or double a heavy mass.", "These masses can depend strongly on the U, and with the same U two codes differed by a quarter in one of our tests. Real carriers in such a crystal may hop as small polarons, which are left out.", "Coordinates of k are in the reciprocal axes of the conventional cell.", "The remaining notes are on the crystal's structure and ground state.", "Nearly all the compounds of Ra from which the hull is built are copies of like elements' compounds, so a missing competing phase is likelier than usual.", "In our tests on oxides of divalent Mn or Ni, the gap in r²SCAN with a U was mostly too narrow, by up to 1.8 eV.", "r²SCAN+U can choose the wrong magnetic order, or give one to a crystal that really has none."], "caution": "The crystal's structure or ground state is in some doubt; see the notes after the results.", "values": {"electron_mass_mₑ": 2.6, "electron_masses_by_direction_mₑ": {"in the ab plane": 1.9, "along c": 11}, "electron_density_of_states_mass_mₑ": 6.5, "effective_density_of_conduction_states_at_300_K_per_cm3": 4.2e+20, "conduction_bottom_at": "zone-boundary point k = (0.5, 0, 0.5)", "distance_to_the_next_conduction_band_of_its_spin_eV": 0.07, "distance_to_the_conduction_bottom_of_the_other_spin_eV": 0.0, "hole_mass_mₑ": 2.0, "hole_masses_by_direction_mₑ": {"in the ab plane": 1.4, "along c": 32}, "hole_density_of_states_mass_mₑ": 5.0, "effective_density_of_valence_states_at_300_K_per_cm3": 2.8e+20, "valence_top_at": "zone-boundary point k = (0.5, 0, 0.5)", "distance_to_the_next_valence_band_of_its_spin_eV": 0.0, "distance_to_the_valence_top_of_the_other_spin_eV": 0.41}, "structure": {"cell": {"a": 5.694, "c": 27.953}, "sites": [["Ra", "6c", 0, 0, 0.1327], ["La", "6c", 0, 0, 0.2948], ["Ni", "3a", 0, 0, 0], ["W", "6c", 0, 0, 0.4166], ["O", "18h", 0.1546, 0.8454, 0.6294], ["O", "18h", 0.1641, 0.8359, 0.4485]], "relaxed_in": "r²SCAN+U (U = 2.4 eV on Ni and 3 eV on W)", "starting_structure": "a guess, made by putting other elements into another crystal's structure, with its cell estimated from like compounds, by learned potentials and a fit to DFT's volumes"}, "ground_state": {"method": "r²SCAN+U", "program": "dft", "energy_above_hull_meV_per_atom": 20, "magnetic_order": "ferromagnetic", "kind_of_order_is_decided_in_this_method": false}, "notes_on_the_results": {"notes": ["The remaining notes are on the crystal's structure and ground state.", "The magnetic order is undecided, since the lowest states are too close to rank with confidence."]}, "run_times": {"this_property": ["r²SCAN+U single point with band energies, 5 runs (19 atoms, 196 k-points, spin-polarised): from 47 s (bands at 32 k-points) to 2.0 min (bands at 320 k-points) on 16 vCPUs (Intel Xeon), summing to 7.7 min.", "BoltzTraP2, band interpolation and Boltzmann transport (19 atoms, 15 bands, 449 irreducible k-points): 9 s on 4 vCPUs (AMD EPYC).", "Together these used 2.1 vCPU-hours."]}}